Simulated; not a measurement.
{"formula": "BaCa2Pd9", "space_group": "R-3m", "property": "plasma frequency and Fermi velocity", "method": {"name": "r²SCAN", "program": "The DFT code and BoltzTraP2 26.3.1", "known_error": "In our tests on 28 metals, its plasma frequencies missed the measured ones by 13% in the median and were mostly too high, most of all in the magnets Fe and FeSn, at 1.7 and 2.6 times the measured."}, "notes": ["BoltzTraP2 interpolated the bands from 663 irreducible k-points. The sums over the Fermi surface are at 300 K, without spin–orbit coupling. The plasma frequency is Drude's, unscreened. All electrons are taken to have one mean free path λ, which isn't calculated. Correlations that make electrons heavier are left out."], "values": {"plasma_frequency_eV": 2.76, "rms_fermi_velocity_1e5_m_per_s": 2.59, "resistivity_times_mean_free_path_1e-16_ohm_m2": 19.2, "lowest_plasma_frequency_eV": 2.05, "highest_plasma_frequency_eV": 3.06, "resistivity_times_mean_free_path_along_best_axis_1e-16_ohm_m2": 15.4, "resistivity_times_mean_free_path_along_worst_axis_1e-16_ohm_m2": 37.4}, "structure": {"cell": {"a": 5.442, "c": 26.607}, "sites": [["Ba", "3a", 0, 0, 0], ["Ca", "6c", 0, 0, 0.1412], ["Pd", "3b", 0, 0, 0.5], ["Pd", "6c", 0, 0, 0.3325], ["Pd", "18h", 0.1654, 0.8346, 0.2476]], "relaxed_in": "r²SCAN", "starting_structure": "a calculated one from the Alexandria database"}, "ground_state": {"method": "r²SCAN", "program": "dft", "energy_above_hull_meV_per_atom": 0, "magnetic_order": "none"}, "notes_on_the_results": {"notes": ["The plasma frequency is 3.06 eV in the ab plane and 2.05 along c, with a root mean square of 2.76. On their own k-mesh, these sums have 0.83 states per eV and atom at the Fermi level.", "The resistivity times λ is 15.4 × 10⁻¹⁶ Ω m² in the ab plane and 37.4 along c, with a harmonic mean of 19.2."]}, "run_times": {"this_property": ["r²SCAN single point with band energies (12 atoms, 196 k-points, bands at 48 k-points): 26 s on 4 vCPUs (AMD EPYC).", "r²SCAN single point with band energies, 6 runs (12 atoms, 196 k-points): from 11 s (bands at 98 k-points) to 42 s (bands at 320 k-points) on 16 vCPUs (AMD EPYC), summing to 2.7 min.", "BoltzTraP2, band interpolation and Boltzmann transport, 4 runs (12 atoms, 7 bands): from 3 s (48 irreducible k-points) to 5 s (663 irreducible k-points) on 4 vCPUs (Intel Xeon), summing to 17 s.", "Together these used 46 vCPU-minutes."]}}